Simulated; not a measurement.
{"reaction": "ZnF(OH) → Zn(OH) + F", "what": "Loss of F from fluoro(hydroxo)zinc as a radical, in the gas", "ligands": {"OH": "hydroxo"}, "about": "Each species is calculated as one uncharged molecule in vacuum, in its lowest form found, whatever its form in a real solid, liquid or vapour. Molecules are chosen to fill series, and some have never been made.", "series": ["Loss of X from Zn(OH)X as a radical, in the gas", "Loss of F from ZnFZ as a radical, in the gas"], "method": {"program": "The DFT code, in Gaussian basis sets, with all electrons and scalar relativity (X2C).", "structures": "Shapes, conformers and spins were searched with the learned potential OrbMol-v2. The lowest few of each spin were then relaxed in PBE0-D3(BJ), which also gave the harmonic vibrations. That used x2c-TZVPPall on C and H, and the energies' basis on other atoms.", "energies": "Single points on those structures, each with a search for lower electronic states, in x2c-TZVPPall (quadruple zeta from K on) with added diffuse functions, and with no counterpoise correction. Open shells are unrestricted, and so is a singlet where that lowers it. Each species has the spin that is lowest in ωB97M-V, which is the main method. ωB97M(2) is a double hybrid.", "CCSD(T)": "On restricted Hartree–Fock orbitals, in x2c-TZVPPall, plus MP2's change on going to x2c-QZVPPall with added diffuse functions. Hf to Hg instead have cc-pwCVTZ-PP and cc-pwCVQZ-PP, with core potentials. The valence is correlated, with any shells just under it, and the rest is frozen. It isn't extrapolated to a complete basis.", "thermal_terms": "An ideal gas at 1 bar, of rigid rotors with PBE0-D3(BJ)'s unscaled harmonic vibrations. The entropy of modes under about 100 cm⁻¹ is damped by Grimme's formula. Only one conformer counts, so entropies and free energies of floppy molecules are rough. All the methods share these terms, and the spin–orbit shift.", "charges_and_bond_orders": "Intrinsic charges and spin populations come from the DFT code's own form of intrinsic atomic orbitals, and bond orders are Wiberg–Mayer indices in similar orbitals.", "spin_orbit_coupling": "Only degenerate radicals' first-order lowering is counted, from their PBE0 orbitals, or for a free atom from the DFT code's built-in PBE atom."}, "check_against_measurements": "On 36 measured main-group bond enthalpies (nearly all to H, halogens or alkyls, and none of them to Ga or In), ωB97M-V is off by a mean of 10 kJ/mol (3.1%), and passes the marks that were set beforehand. Its changes between like molecules are 18% off, and 40 of the 40 clear ones have the right sign. The other methods' mean errors are PBE0-D3(BJ) 4.7% on 39, r²SCAN-D4 5.4% on 39, ωB97M(2) 3.3%, CCSD(T) 3.3% on 38. Cases that the two ωB97M functionals were probably fitted to don't count for those.", "check_of_the_search": "Of 139 random reactions that were searched again, with 2.5 times the effort and other random starts, 0 of 263 species and 2 of 32 saddles came out over 4 kJ/mol lower. The largest fall in a barrier was 41 kJ/mol (13%). The reaction enthalpies moved by a mean of 0.1 kJ/mol (0.04%). That leaves out 1 whose repeat hadn't ended.", "products_less_reactants": {"enthalpy_at_298_K_kJ_per_mol": {"ωB97M-V": 511.4, "PBE0-D3(BJ)": 495.7, "r²SCAN-D4": 506.9, "ωB97M(2)": 510.2, "CCSD(T)": 518.6}, "agreement": "The 5 values agree on its sign. They span 23 kJ/mol, or 4% of ωB97M-V's.", "its_parts_kJ_per_mol": {"ωB97M-V electronic energy": 517.5, "spin–orbit shift": -1.7, "PBE0-D3(BJ) zero-point energy": -7.6, "heating to 298 K": 3.2}, "PBE0-D3(BJ)_entropy_at_298_K_J_per_mol_K": 134, "ωB97M-V_Gibbs_energy_at_1_bar_kJ_per_mol": {"298 K": 471, "500 K": 444, "700 K": 417}, "D3(BJ)_dispersion's_part_of_PBE0's_value_kJ_per_mol": 0.9}, "the_broken_bond_in_PBE0-D3(BJ)": {"ligand": "F", "distances_Å": {"Zn–F": 1.725}, "bond_order": 0.38, "relaxed_force_constant_N_per_m": 419, "ligand's_intrinsic_charge_e": -0.78, "ligand's_Bader_charge_e": -0.7, "electronic_energy_to_part_the_unrelaxed_fragments_kJ_per_mol": 505, "their_relaxation_afterwards_kJ_per_mol": {"the rest": -4, "the ligand": 0}}, "ceilings_on_the_rate": {"method": "A rough ceiling, as no path was searched: the equilibrium constant, times the rate at which the two products would rejoin if every collision of hard spheres 5 Å across did so, and at most kT/h. A barrier to rejoining, a change of spin or the need to line up makes the real rate lower, perhaps by powers of ten. It's the forward rate alone, in the high-pressure limit, so a small molecule at a reactor's pressure can be far slower, and a surface far faster. The rates aren't checked against measurements, and an error of 10 kJ/mol changes one 8-fold at 300 °C. The methods share their entropies, whose error can be tenfold too, and isn't in the spread.", "200 °C": {"log10_of_the_rate_per_s": {"ωB97M-V": -39.4, "PBE0-D3(BJ)": -37.7, "r²SCAN-D4": -38.9, "ωB97M(2)": -39.3, "CCSD(T)": -40.2}, "spread_across_methods_in_powers_of_ten": 2.5, "in_ωB97M-V": {"set_by": "the products' parting", "ΔH_kJ_per_mol": 512, "log10_of_the_prefactor_of_exp(−ΔH/RT)_per_s": 17.1}}, "300 °C": {"log10_of_the_rate_per_s": {"ωB97M-V": -29.6, "PBE0-D3(BJ)": -28.2, "r²SCAN-D4": -29.2, "ωB97M(2)": -29.5, "CCSD(T)": -30.3}, "spread_across_methods_in_powers_of_ten": 2.1, "in_ωB97M-V": {"set_by": "the products' parting", "ΔH_kJ_per_mol": 512, "log10_of_the_prefactor_of_exp(−ΔH/RT)_per_s": 17.1}}, "400 °C": {"log10_of_the_rate_per_s": {"ωB97M-V": -22.7, "PBE0-D3(BJ)": -21.5, "r²SCAN-D4": -22.3, "ωB97M(2)": -22.6, "CCSD(T)": -23.3}, "spread_across_methods_in_powers_of_ten": 1.8, "in_ωB97M-V": {"set_by": "the products' parting", "ΔH_kJ_per_mol": 512, "log10_of_the_prefactor_of_exp(−ΔH/RT)_per_s": 17.0}}}, "species": [{"species": "ZnF(OH)", "name": "fluoro(hydroxo)zinc", "formula": "HFOZn", "spin": "singlet", "starts_relaxed": {"by the learned potential": 24, "by DFT, until clearly higher": 3}, "in_PBE0-D3(BJ)": {"bonds_to_the_centre": [{"ligand": "F", "count": 1, "distances_Å": {"Zn–F": 1.725}, "bond_order": 0.38, "relaxed_force_constant_N_per_m": 419, "ligand's_intrinsic_charge_e": -0.78}, {"ligand": "OH", "count": 1, "distances_Å": {"Zn–O": 1.748}, "bond_order": 0.54, "relaxed_force_constant_N_per_m": 386, "ligand's_intrinsic_charge_e": -0.7}], "angles_degrees": {"F–Zn–O": [176]}, "centre's_charge_e": {"intrinsic": 1.48, "Bader": 1.29}, "dipole_moment_D": 1.91, "highest_filled_level_eV": -8.88, "orbital_gap_eV": 7.34, "zero_point_energy_kJ_per_mol": 38.8, "entropy_at_298_K_J_per_mol_K": 276, "strongest_harmonic_infrared_bands_[cm⁻¹,km/mol]": [[172, 39], [620, 1], [778, 149], [824, 38], [3917, 65]], "atoms_Å": "Zn 0.000 0.000 0.000; F -0.581 -0.380 -1.579; O 0.677 0.305 1.583; H 0.205 0.961 2.097"}}, {"species": "Zn(OH)", "name": "hydroxozinc", "formula": "HOZn", "spin": "doublet", "⟨S²⟩_in_ωB97M-V": 0.754, "starts_relaxed": {"by the learned potential": 8, "by DFT, until clearly higher": 3}, "in_PBE0-D3(BJ)": {"bonds_to_the_centre": [{"ligand": "OH", "count": 1, "distances_Å": {"Zn–O": 1.813}, "bond_order": 0.51, "relaxed_force_constant_N_per_m": 268, "ligand's_intrinsic_charge_e": -0.77}], "centre's_charge_e": {"intrinsic": 0.77, "Bader": 0.61}, "centre's_intrinsic_spin_population": 0.77, "dipole_moment_D": 1.92, "highest_filled_level_eV": -6.28, "orbital_gap_eV": 3.16, "zero_point_energy_kJ_per_mol": 31.2, "entropy_at_298_K_J_per_mol_K": 252, "strongest_harmonic_infrared_bands_[cm⁻¹,km/mol]": [[592, 68], [734, 35], [3886, 44]], "atoms_Å": "Zn 0.000 0.000 0.000; O -0.788 1.020 -1.275; H -0.180 1.627 -1.703"}}, {"species": "F", "name": "fluorine atom", "formula": "F", "smiles": "[F]", "spin": "doublet", "⟨S²⟩_in_ωB97M-V": 0.752}], "run_times": ["search over shapes, conformers and spins, with the learned potential OrbMol-v2, 2 runs (3 to 4 atoms): 16 to 17 s each on 4 vCPUs (AMD EPYC).", "PBE0-D3(BJ) relaxations and vibrations, in the DFT code, 3 runs (1 to 4 atoms): 4 to 63 s each on 4 vCPUs (AMD EPYC).", "single points in four functionals, with PBE0's charges and bond orders, in the DFT code, 3 runs (1 to 4 atoms): 3 to 32 s each on 4 vCPUs (AMD EPYC).", "CCSD(T) in a triple-zeta basis, and MP2 in a quadruple-zeta one, in the DFT code, 3 runs (1 to 4 atoms): 4 to 15 s each on 4 vCPUs (AMD EPYC).", "PBE0-D3(BJ) single points of the two unrelaxed fragments, in the DFT code (3 atoms): 4 s on 4 vCPUs (AMD EPYC)."]}